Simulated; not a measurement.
{"formula": "Cs3(B12H12)At", "space_group": "R-3m", "property": "refractive index and optical absorption", "method": {"name": "r²SCAN with spin–orbit coupling, by independent particles, with the shift that would give HSE06's gap without the coupling, and without excitons, local fields or phonons", "program": "dft", "known_error": "In our tests it missed 15 measured gaps of compounds of Tl, Pb or Bi by 0.4 eV on average, mostly too low, and eight refractive indices were 4% too high."}, "notes": ["Each transition is smeared by 0.1 eV, which limits how well an onset is placed.", "The onsets rest on HSE06's gap, which is too narrow in such halides, and leave out excitons, which lower a real edge and so take back part of that error. In our tests on five, that gap lay from 1.5 eV under the measured edge of absorption to 0.3 above it.", "The remaining notes are on the crystal's structure and ground state.", "Nearly all the compounds of At from which the hull is built are copies of like elements' compounds, so a missing competing phase is likelier than usual.", "Spin–orbit coupling, left out unless a result names it, is strong in At. In our r²SCAN tests it raised four astatides' formation energies by 0.2 eV per At atom, lowered KAtF₄'s by as much, and narrowed the astatides' gaps by up to 0.9 eV.", "The gap in r²SCAN is typically 20 to 30% too narrow, by our tests.", "With spin–orbit coupling a gap in r²SCAN is usually too narrow, so it needn't be nearer the real one than the gap without."], "values": {"refractive_index_at_long_wavelengths": 1.79, "electronic_permittivity": 3.2, "refractive_index_at_589_nm": 1.83, "refractive_index_at_589_nm_by_polarisation": {"across c": 1.83, "along c": 1.82}, "birefringence_at_long_wavelengths": 0.008, "birefringence_at_589_nm": 0.01, "abbe_number": 32, "onset_of_direct_absorption_at_1_per_μm_eV": 4.52, "onset_above_band_gap_eV": 0.09, "onset_of_direct_absorption_at_10_per_μm_eV": 5.39, "direct_absorption_at_589_nm_per_μm": 0, "efficiency_of_an_ideal_solar_cell_0.5_μm_thick_by_direct_absorption_percent": 0.0}, "structure": {"cell": {"a": 10.863, "c": 11.992}, "sites": [["Cs", "9d", 0.5, 0, 0.5], ["B", "18h", 0.0545, 0.9455, 0.3879], ["B", "18h", 0.0883, 0.9117, 0.5265], ["H", "18h", 0.0935, 0.9065, 0.3087], ["H", "18h", 0.151, 0.849, 0.5459], ["At", "3a", 0, 0, 0]], "relaxed_in": "r²SCAN", "starting_structure": "a guess, made by putting other elements into another crystal's structure, with its cell estimated from like compounds, by learned potentials and a fit to DFT's volumes"}, "ground_state": {"method": "r²SCAN", "program": "dft", "energy_above_hull_meV_per_atom": 4, "magnetic_order": "none"}, "notes_on_the_results": {"notes": ["Every transition is moved up by 0.49 eV, which without the coupling would make the least direct gap 5.15 eV, as in HSE06. The coupling narrows r²SCAN's least direct gap by 0.72 eV, to 3.94 eV, which the shift makes 4.43 eV. It narrows r²SCAN's band gap by 0.72 eV, and the same change turns the 5.15 eV in HSE06 into 4.43 eV.", "Some polarisation reaches 1 per μm at 4.50 eV, and at 4.61 eV all of them do, a spread of 0.10 eV. By axis, it is first reached at 4.50 eV across c and 4.61 eV along c.", "Up to 11 eV, the mean ε₂, smoothed by 0.1 eV, has peaks of 1.6 at 6.3 eV, 7.7 at 8.0 eV and 3.5 at 10.2 eV.", "Without the coupling, by the same functional and shift, absorption would reach 1 per μm at 5.23 eV, which is 0.08 eV above its band gap of 5.15 eV; the index at 589 nm would be 1.82; the Abbe number would be 34.9; a film's efficiency would be 0.0%."]}, "run_times": {"this_property": ["r²SCAN single point (28 atoms, 5×5×5 k-mesh): 4 s on 16 vCPUs (AMD EPYC).", "HSE06 single point with band energies (28 atoms, 3×3×3 k-mesh, bands at 4 k-points): 42 s on 16 vCPUs (Intel Xeon).", "r²SCAN+SOC single point with band energies (28 atoms, 3×3×3 k-mesh, with a search for the band edges over many further k-points): 3.5 min on 16 vCPUs (Intel Xeon).", "r²SCAN+SOC single point with independent-particle optics (28 atoms, 54 k-points, 3,456-point k-mesh for the optics, 174 empty bands): 49 min on 32 vCPUs (AMD EPYC).", "r²SCAN single point with independent-particle optics (28 atoms, 54 k-points, 3,456-point k-mesh for the optics, 87 empty bands): 5.7 min on 16 vCPUs (Intel Xeon).", "r²SCAN single point with independent-particle optics (28 atoms, 54 k-points, 87 empty bands, k·p interpolation between the k-points): 7.8 min on 4 vCPUs (AMD EPYC).", "Together these used 29 vCPU-hours."]}}